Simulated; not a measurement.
{"property": "binding energies and charge levels of a defect pair", "host": "In₀.₅Ga₀.₅As, with In and Ga in alternate (001) planes (the real alloy is mostly random)", "formula": "InGaAs2", "space_group": "P-4m2", "defect": "Sn on a site of In next to a vacancy of Ga", "symbol": "Sn_In–v_Ga", "method": "The defects' values and the gaps are calculated by DFT, and not measured. The main ones are the hybrid HSE06's, with r²SCAN's beside them where those were obtained. The program is the DFT code, a plane-wave PAW code, at 420 eV, with one mean-value k-point in each supercell. In every functional the cell is held at r²SCAN's lattice, and the host's sites and the distances between them are r²SCAN's. At each charge r²SCAN relaxed many starts in the small cell (sites, bonds made or broken, spins and random moves), and the best of those in the main cell. HSE06 then relaxed the best few at the charges that might be stable, with further starts where a carrier might settle on one atom. In the main cell the lowest states' energies add r²SCAN's change from that k-point to a 2×2×2 mesh. Charged cells have Kumagai and Oba's correction (Phys. Rev. B 89, 195205), by our own code, with the static permittivity. Band edges are the perfect crystal's in the same functional, a hybrid's from a coarse mesh plus r²SCAN's change to a fine one, and they aren't shifted to the measured gap. As a check of the size, r²SCAN's lowest structures were relaxed again in the large cell. There is no spin–orbit coupling, dispersion term or vibrational energy. Each run's spin is collinear and fixed. Open shells with no net spin were tried only on dangling bonds in a covalent crystal, or where some moments had turned over by themselves. Holes on separate anions were mostly tried only with parallel spins, so their net spin is undecided.", "known_error": "Against 60 measured levels of pairs, most of them in Si and none a deep one in an oxide, this method's HSE06 missed by 0.09 eV on average and by at most 0.42, so close levels or spins may be in the wrong order, and 14 of the 60 came out metastable or at or beyond a band's edge. Against 18 measured binding energies HSE06 missed by 0.21 eV on average and by at most 0.74, nearly always binding too strongly. Other functionals' values weren't checked against measurements. Levels in wide-gap oxides and nitrides are probably less sure, since they move with the share of exact exchange. The large cell moved about 95% of r²SCAN's levels and bindings by 0.09 eV or less, though it tends to move a layered host's further. Searching 61 defects again, with three times the random moves, found a lower state in HSE06 for 5 of them, by 0.2 to 0.5 eV, and at 7 of 183 stable charges.", "definitions": "The two parts are nearest neighbours of their kinds of site, and an interstitial lies beside its partner or on an atom beside it. A binding energy is the separate parts' energy less the pair's, so it's positive where they attract. At a fixed charge the parts share it in the cheapest way that their counted states allow, which may leave a hole (h⁺) or an electron (e⁻) to the crystal. At a given Fermi level each has its own stable charge, and electrons come and go at that level. A neutral defect is the lowest of its neutral state and its charged ones with their carriers given to the crystal, at the band's edge or self-trapped. Each charge has the lowest sites, shape and spin that were found for it, so a level may join states on unlike sites. Levels are thermodynamic. Stable charges, structures and unlabelled values are HSE06's. A level at or just beyond an edge is of a localised state, and may lie inside the real gap, above all where HSE06's is too narrow. Another functional's values are for the same charges, from its own valence band, and may lie outside its own gap. They're left out where no such state was obtained in it, or its lowest isn't counted. A state isn't counted if a carrier has over 30% of its weight spread on the far half of the atoms, so shallow, hydrogen-like levels are missing, and such a donor or acceptor shows as charged across the gap. Nor is one in which the host breaks down at an extreme charge, by joining its anions with more holes than the parts bring or by further atoms leaving their sites, though most that have a milder charge's shape do count, as do most pairs with v_O at +2. Such states weren't searched in full. A state's energy is its cell's less the perfect cell's, with its electrons exchanged at the valence band's top and no reservoir for its atoms. Its nearest atoms are in Å from its middle. An atom's moment is the spin in its share of the cell, which can be a neighbour's dangling bond's. A small v is a vacancy.", "notes_with_values_in_HSE06_unless_they_name_another_method": ["Some of these results are doubtful; see the notes after them."], "band_gap_eV": {"HSE06": 0.63, "r2SCAN": 0.29}, "binding_energies": {"at_fixed_charge": [{"reaction": "Sn_In(+1) + v_Ga(-2) → Sn_In–v_Ga(-1)", "binding_eV": {"HSE06": 0.61}}, {"reaction": "Sn_In(+1) + v_Ga(-3) → Sn_In–v_Ga(-2)", "binding_eV": {"HSE06": 0.82, "r2SCAN": 0.8, "r2SCAN_in_the_large_cell": 0.77}}], "by_fermi_level_in_HSE06": [{"fermi_level": "the valence band's top", "reaction": "Sn_In(+1) + v_Ga(-1) + e⁻ → Sn_In–v_Ga(-1)", "doubt": "Undecided, since in HSE06 it would move by -0.6 eV with the rearranged states that aren't counted.", "binding_eV": {"HSE06": 0.28}}, {"fermi_level": "mid-gap", "reaction": "Sn_In(+1) + v_Ga(-1) + e⁻ → Sn_In–v_Ga(-1)", "binding_eV": {"HSE06": 0.59}}, {"fermi_level": "the conduction band's bottom", "reaction": "Sn_In(+1) + v_Ga(-3) → Sn_In–v_Ga(-2)", "binding_eV": {"HSE06": 0.82}}], "between_neutral_defects_in_HSE06": {"binding_eV": {"HSE06": 0.91}, "with_their_carriers_in_the_crystal": ["Sn_In–v_Ga(-1)", "Sn_In(+1)", "v_Ga(-1)"]}}, "stable_charges_in_HSE06": [-1, -2], "charge_transition_levels": [{"transition": "(-1/-2)", "above_valence_band_eV": {"HSE06": 0.33}, "below_conduction_band_in_HSE06_eV": 0.29}], "parts_alone": {"Sn_In": {"stable_charges_in_HSE06": [1], "charge_transition_levels": []}, "v_Ga": {"stable_charges_in_HSE06": [-1, -2, -3], "charge_transition_levels": [{"transition": "(-1/-2)", "above_valence_band_eV": {"HSE06": 0.33, "r2SCAN": 0.25, "r2SCAN_in_the_large_cell": 0.21}, "below_conduction_band_in_HSE06_eV": 0.3}, {"transition": "(-2/-3)", "above_valence_band_eV": {"HSE06": 0.55, "r2SCAN": 0.41, "r2SCAN_in_the_large_cell": 0.41}, "below_conduction_band_in_HSE06_eV": 0.08}]}}, "states": [{"method": "HSE06, with r²SCAN's change to the finer mesh in its energy", "charge": -1, "stable_for_fermi_levels_eV": [0.0, 0.33], "net_spin_μB": 1, "structure": "One Sn lies on a 4-fold site of In, with 4 As at 2.59 to 2.64 Å. A 4-fold site of Ga is empty, 4.11 Å from the Sn. Its largest moments, in μB, are 0.53 on As.", "energy_eV": {"HSE06": 3360.839}, "of_which_Kumagai_Oba_correction_eV": 0.124, "nearest_atoms": ["Sn -1.00 -1.05 1.46", "As 0.97 2.92 -0.34", "As 2.89 1.05 -2.65", "As 0.93 -0.85 -0.26", "As -1.12 1.07 -2.80", "As -1.09 -3.11 3.09", "As -3.15 -1.03 -0.06", "As -1.08 1.06 3.03"]}, {"method": "HSE06, with r²SCAN's change to the finer mesh in its energy", "charge": -2, "stable_for_fermi_levels_eV": [0.33, 0.63], "net_spin_μB": 0, "structure": "One Sn lies on a 4-fold site of In, with 4 As at 2.59 to 2.64 Å. A 4-fold site of Ga is empty, 4.10 Å from the Sn.", "energy_eV": {"HSE06": 3361.172}, "of_which_Kumagai_Oba_correction_eV": 0.395, "nearest_atoms": ["Sn -1.00 -1.05 1.45", "As 1.01 2.93 -0.29", "As -0.90 1.07 -2.63", "As 2.90 1.05 -2.62", "As 0.97 -0.86 -0.22", "As -1.09 -3.10 3.10", "As -3.14 -1.01 -0.08", "As -1.07 1.06 3.04"]}], "search": {"charges_tried": [-4, -3, -2, -1, 0], "r2SCAN_relaxations_in_the_small_cell": 210, "r2SCAN_relaxations_in_the_main_cell": 46, "HSE06_relaxations": 4}, "host_crystal": {"lattice": "relaxed in r²SCAN", "primitive_cell_Å": ["4.1527 0.0000 0.0000", "0.0000 4.1527 0.0000", "0.0000 0.0000 5.9236"], "atoms_Å": ["In 0.0000 0.0000 0.0000", "Ga 2.0764 2.0764 2.9618", "As 0.0000 2.0764 1.5987", "As 2.0764 0.0000 4.3249"], "static_permittivity_in_r2SCAN_xx_yy_zz": [13.7, 13.7, 13.3], "supercells": {"small": {"atoms": 64, "nearest_image_Å": 11.7}, "main": {"atoms": 216, "nearest_image_Å": 17.6, "matrix": [[3, -3, 0], [3, 3, 0], [0, 0, 3]], "k_point": [0.23, -0.23, -0.25]}, "large": {"atoms": 408, "nearest_image_Å": 24.2}}}, "notes_on_the_results": {"notes_with_values_in_HSE06_unless_they_name_another_method": ["In r²SCAN, at some Fermi levels, the atoms of Sn_In–v_Ga are lower as another defect of charge 0, which isn't counted. There: One Sn lies on a 4-fold site of Ga, with 4 As at 2.62 to 2.65 Å. A 4-fold site of In is empty, 4.08 Å from the Sn.", "v_Ga(-1) has another spin within 0.1 eV, so its spin is undecided.", "In r²SCAN, at some Fermi levels, the atoms of v_Ga are lower as another defect of charge +1, which isn't counted. There: One As lies on a 4-fold site of Ga, with 3 As at 2.48 to 2.51 Å. A 4-fold site of As is empty, 2.41 Å from the As. Of the host's other atoms, these have drawn together: In–In from 4.15 to 3.02 Å.", "v_Ga(+3) has a state in which atoms of the host have joined or left their sites to take the further holes, which isn't counted. It would lie under the less positive charges for a Fermi level below 0.16 eV."]}, "run_times": ["search of many r²SCAN relaxations, four at a time, in the small cell, 9 runs (63 to 64 atoms): 1,091 to 2,874 s each on 16 vCPUs (AMD EPYC).", "r²SCAN relaxation, in the main cell, 47 runs: 7 to 14 s each on one H100.", "HSE06 band edges, in the primitive cell (4 atoms): 13 s on 32 vCPUs (AMD EPYC).", "r²SCAN band edges, in the primitive cell, 2 runs (4 atoms): 5 to 14 s each on 32 vCPUs (AMD EPYC).", "HSE06 relaxation, in the main cell, 5 runs: 20 to 64 s each on one H100.", "r²SCAN single point, in the main cell on 2×2×2 k-points, 9 runs: 11 to 23 s each on one H100.", "r²SCAN single point, in the main cell, 2 runs: 5 to 8 s each on one H100.", "r²SCAN relaxation, in the large cell, 3 runs: 15 to 47 s each on one H100."]}